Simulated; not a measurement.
{"formula": "FrNiFeF6", "space_group": "Imma", "property": "Bader charges", "method": {"name": "r²SCAN+U (U = 2.4 eV on Ni and 2.5 eV on Fe), with Bader's analysis of the density", "program": "our DFT code", "known_error": "In our tests on over 100 crystals, our DFT code's and VASP's mean charges of an element differed by 0.01 e in the median, and by about 0.3 e at most, in perchlorates, where our DFT code's match a calculation with all the electrons."}, "notes": ["A Bader charge is not an oxidation state: in a salt it's usually smaller, and in an alloy it also counts how the atoms share the space.", "Our own script averages the atoms' charges, and gives any maximum of the density on a bond between two like atoms of a non-metal or metalloid to those atoms.", "The values leave out spin–orbit coupling.", "The remaining notes are on the crystal's structure and ground state.", "Nearly all the compounds of Fr from which the hull is built are copies of like elements' compounds, so a missing competing phase is likelier than usual.", "A non-collinear magnetic order, of which none was calculated, may be lower.", "In our tests on five chlorides and bromides, the gap in r²SCAN with a U was up to 1.5 eV too narrow. We have tested no fluoride, whose gap may be several eV too narrow.", "r²SCAN+U can choose the wrong magnetic order, or give one to a crystal that really has none."], "structure": {"cell": {"a": 7.321, "b": 7.411, "c": 10.414}, "sites": [["Fr", "4e", 0, 0.25, 0.618], ["Ni", "4c", 0.25, 0.25, 0.25], ["Fe", "4a", 0, 0, 0], ["F", "4e", 0, 0.25, 0.3208], ["F", "4e", 0, 0.25, 0.9343], ["F", "16j", 0.1878, 0.0552, 0.1224]], "relaxed_in": "r²SCAN+U (U = 2.4 eV on Ni and 2.5 eV on Fe)", "starting_structure": "a guess, made by putting other elements into another crystal's structure, with its cell estimated from like compounds, by learned potentials and a fit to DFT's volumes"}, "values": {"mean_charges_e": {"Fr": 0.96, "Ni": 1.52, "Fe": 2.15, "F": -0.77}, "mean_basin_volumes_Å3": {"Fr": 40.6, "Ni": 8.7, "Fe": 7.2, "F": 14.1}}, "ground_state": {"method": "r²SCAN+U", "program": "our DFT code", "energy_above_hull_meV_per_atom": 0, "magnetic_order": "ferrimagnetic"}, "run_times": {"this_property": ["Our DFT code, r²SCAN+U single point with Bader charges (18 atoms, 144 k-points, spin-polarised): 96 s on 16 vCPUs (Intel Xeon)."]}}